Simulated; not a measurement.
{"formula": "Pb3O4", "space_group": "P4_2/mbc", "property": "relaxed structure and ground state", "method": {"name": "r²SCAN+rVV10", "program": "dft", "spin_orbit_shift_from": {"band gap": "r²SCAN+rVV10+SOC", "formation energy": "r²SCAN+rVV10+SOC"}, "in_general": "The crystal is relaxed with density functional theory in a plane-wave PAW code, using r²SCAN+rVV10, with spin. That is r²SCAN, a meta-GGA functional, with the nonlocal rVV10 term for dispersion forces. DFT starts from a learned potential's guess (PET-MAD or PET-OMat) where that lies near the starting structure, and from the starting structure too where the guess goes far. A few collinear magnetic orders are tried wherever a moment survives, and the relaxation keeps the starting symmetry unless such an order lowers it. All this is at 0 K, for perfectly ordered crystals, without zero-point energy, spin–orbit coupling or a Hubbard U."}, "structure": {"cell": {"a": 8.815, "c": 6.596}, "sites": [["Pb", "4d", 0, 0.5, 0.25], ["Pb", "8h", 0.1434, 0.1613, 0], ["O", "8g", 0.3279, 0.8279, 0.25], ["O", "8h", 0.0941, 0.6366, 0]], "relaxed_in": "r²SCAN+rVV10", "starting_structure": "a measured one from the Crystallography Open Database", "before_relaxation": {"space_group": "P4_2/mbc", "cell": {"a": 8.811, "c": 6.563}, "sites": [["Pb", "4d", 0, 0.5, 0.25], ["Pb", "8h", 0.14, 0.163, 0], ["O", "8g", 0.329, 0.829, 0.25], ["O", "8h", 0.096, 0.637, 0]]}}, "values": {"volume_Å3_per_atom": 18.3, "density_g_per_cm3": 8.88, "formation_energy_eV_per_atom": -1.198, "cohesive_energy_eV_per_atom": 4.16, "band_gap_eV": 1.51, "least_direct_gap_eV": 1.6, "formation_energy_with_spin_orbit_eV_per_atom": -1.093, "band_gap_with_spin_orbit_eV": 1.47, "magnetic_order": "none"}, "measured": ["Measured at 293 K: a = 8.811 Å and c = 6.563 Å (Gavarri and Weigel, Journal of Solid State Chemistry, 1975; COD 9012124). The relaxed volume is 0.6% larger. In the measured cell, the relaxed fractional coordinates put every atom within 0.04 Å of its measured place."], "notes_on_the_results": {"notes": ["Relaxed Pb₃O₄: space group P4_2/mbc, 28 atoms in the primitive cell, 18.30 Å³ per atom, 8.88 g/cm³", "Neighbours: Pb1 has 6 O (2 at 2.15 and 4 at 2.20 Å) [PbO₆ octahedron, angles 83 to 99°]. Pb2 has 4 O (2 at 2.22, 1 at 2.32 and 1 at 2.75 Å) [PbO₄, all to one side, with angles of 70, 87, 96 and 145°]. O1 has 3 Pb (1 at 2.15 and 2 at 2.22 Å). O2 has 4 Pb (2 at 2.20, 1 at 2.32 and 1 at 2.75 Å). The shortest Pb–Pb distance is 3.30 Å.", "Formation energy: −1.198 eV per atom, from fcc Pb (space group Fm-3m) and O₂ molecules.", "Magnetism: no moments survive from a start with parallel spins.", "Band gap (r²SCAN+rVV10): 1.51 eV, indirect, from M to Γ. The least direct gap is 1.60 eV, at Γ.", "Band gap in r²SCAN+rVV10, with spin–orbit coupling: 1.47 eV, against 1.51 eV without it. With it the least direct gap is 1.54 eV.", "In r²SCAN+rVV10 the coupling raises the formation energy by 0.105 eV per atom, to −1.093."]}, "run_times": {"this_calculation": ["r²SCAN+rVV10 single point, 2 runs (28 atoms): 12 s (3×3×3 k-mesh) and 24 s (16 k-points, spin-polarised) on 4 vCPUs.", "r²SCAN+rVV10 single point (28 atoms, 72 k-points): 6 s on 16 vCPUs (AMD EPYC).", "r²SCAN+rVV10 relaxation (28 atoms, 16 k-points, 6 steps): 8 s on 16 vCPUs (AMD EPYC).", "r²SCAN+rVV10 single point with band energies, 2 runs (28 atoms, 16 k-points): 7 s (bands at 22 k-points) and 12 s (bands at 59 k-points) on 16 vCPUs (AMD EPYC).", "r²SCAN+rVV10+SOC single point with band energies, 2 runs (28 atoms, 3×3×3 k-mesh, bands at 12 k-points): 17 to 20 s each on 16 vCPUs (AMD EPYC).", "Together these used 21 vCPU-minutes."]}}